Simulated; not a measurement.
{"formula": "Cu2SiS3", "space_group": "Cc", "property": "electric field gradients and quadrupole couplings", "method": {"name": "r²SCAN", "program": "dft", "known_error": "In our tests on 74 crystals, 83 quadrupole couplings of various elements lay typically 10% from the measured ones, and within 25% four times in five, though small ones can be far off."}, "notes": ["The gradients are for atoms at rest. Vzz is the tensor's principal value of largest size. A coupling is the size of eQVzz/h, for the isotope's tabulated quadrupole moment Q (Stone, IAEA, INDC(NDS)-0833, 2021). A site's number counts its element's sites in the structure's order.", "The remaining notes are on the crystal's structure and ground state.", "A crystal with this formula and space group has been made, but this one began from another, predicted structure, and needn't have the same arrangement of atoms.", "r²SCAN puts Cu's and Ag's filled d levels too high, so such a compound's gap is typically 0.6 to 1.1 eV too narrow, and can close."], "caution": "Some of these results are doubtful; see the notes after them.", "structure": {"cell": {"a": 6.308, "b": 11.103, "c": 6.289, "beta": 71.7}, "sites": [["Cu", "4a", -0.0003, 0.0874, -0.0027], ["Cu", "4a", 0, 0.2549, 0.5], ["Si", "4a", 0.0215, 0.4152, 0.9771], ["S", "4a", 0.3716, 0.4158, 0.8803], ["S", "4a", 0.3868, 0.0757, 0.8526], ["S", "4a", 0.3821, 0.2387, 0.3797]], "relaxed_in": "r²SCAN", "starting_structure": "a calculated one from the Open Quantum Materials Database"}, "values": {"sites": {"Cu1": {"Vzz_1e21_V_per_m2": 3.61, "asymmetry": 0.57, "Vzz_axis": "at 60° to its shortest bond (to S)", "isotope": "63Cu", "quadrupole_coupling_size_MHz": 19.2, "highest_NQR_line_MHz": 10.1}, "Cu2": {"Vzz_1e21_V_per_m2": 1.73, "asymmetry": 0.21, "Vzz_axis": "at 74° to its shortest bond (to S)", "isotope": "63Cu", "quadrupole_coupling_size_MHz": 9.22, "highest_NQR_line_MHz": 4.65}, "Si": {"Vzz_1e21_V_per_m2": -3.36, "asymmetry": 0.66}, "S1": {"Vzz_1e21_V_per_m2": 10.4, "asymmetry": 0.15, "isotope": "33S", "quadrupole_coupling_size_MHz": 17.4, "highest_NQR_line_MHz": 8.73}, "S2": {"Vzz_1e21_V_per_m2": -10.3, "asymmetry": 0.81, "isotope": "33S", "quadrupole_coupling_size_MHz": 17.2, "highest_NQR_line_MHz": 9.52}, "S3": {"Vzz_1e21_V_per_m2": 10.6, "asymmetry": 0.14, "isotope": "33S", "quadrupole_coupling_size_MHz": 17.8, "highest_NQR_line_MHz": 8.94}}}, "ground_state": {"method": "r²SCAN", "program": "dft", "energy_above_hull_meV_per_atom": 6, "magnetic_order": "none"}, "notes_on_the_results": {"notes": ["By Löwdin's projections, Cu1's d orbitals hold 9.81 electrons, and dxy + dx²−y² − (dxz + dyz)/2 − dz² is +0.01, with z along the axis of Vzz; Cu2's d orbitals hold 9.81 electrons, and dxy + dx²−y² − (dxz + dyz)/2 − dz² is +0.01, with z along the axis of Vzz. These counts move charge from anions to cations, so they compare only between sites with like neighbours, and to about 0.03 electron. A positive imbalance makes Vzz more positive, but uneven p orbitals, which aren't counted, often outweigh it.", "Where the asymmetry is near 1, Vzz's sign and axis say little.", "The remaining notes are on the crystal's structure and ground state.", "The crystal's relaxation moved far from the starting structure."]}, "run_times": {"this_property": ["r²SCAN single point with electric field gradients (12 atoms, 192 k-points): 16 s on 4 vCPUs (AMD EPYC).", "r²SCAN single point (12 atoms, 192 k-points): 33 s on 4 vCPUs (AMD EPYC).", "Together these used 3.3 vCPU-minutes."]}}